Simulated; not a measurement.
{"formula": "Ba3InGa", "space_group": "C2/m", "property": "plasma frequency and Fermi velocity", "method": {"name": "r²SCAN", "program": "The DFT code and BoltzTraP2 26.3.1", "known_error": "In our tests on 28 metals, its plasma frequencies missed the measured ones by 13% in the median and were mostly too high, most of all in the magnets Fe and FeSn, at 1.7 and 2.6 times the measured."}, "notes": ["BoltzTraP2 interpolated the bands from 396 irreducible k-points. The sums over the Fermi surface are at 300 K, without spin–orbit coupling. The plasma frequency is Drude's, unscreened. All electrons are taken to have one mean free path λ, which isn't calculated. Correlations that make electrons heavier are left out.", "These are the figures of the magnetic order that is given, and can change much with that order."], "caution": "The crystal's structure or ground state is in some doubt; see the notes after the results.", "structure": {"cell": {"a": 18.644, "b": 4.601, "c": 10.051, "beta": 90.17}, "sites": [["Ba", "4i", 0.0564, 0, 0.3155], ["Ba", "4i", 0.2337, 0, 0.6936], ["Ba", "4i", 0.3959, 0, 0.0534], ["In", "4i", 0.4118, 0, 0.4199], ["Ga", "4i", 0.221, 0, 0.0574]], "relaxed_in": "r²SCAN", "starting_structure": "a calculated one from the Alexandria database"}, "values": {"plasma_frequency_eV": 1.78, "rms_fermi_velocity_1e5_m_per_s": 3.17, "resistivity_times_mean_free_path_1e-16_ohm_m2": 55.0, "lowest_plasma_frequency_eV": 0.88, "highest_plasma_frequency_eV": 2.71, "resistivity_times_mean_free_path_along_best_axis_1e-16_ohm_m2": 25.4, "resistivity_times_mean_free_path_along_worst_axis_1e-16_ohm_m2": 184, "spin_polarisation_of_current_percent": -16}, "ground_state": {"method": "r²SCAN", "program": "dft", "energy_above_hull_meV_per_atom": 72, "magnetic_order": "ferromagnetic", "kind_of_order_is_decided_in_this_method": false}, "notes_on_the_results": {"notes": ["The plasma frequency is 2.71 eV along b, 1.16 at 10° from the normal to the bc plane and 0.88 at 10° from c, with a root mean square of 1.78.", "The resistivity times λ is 25.4 × 10⁻¹⁶ Ω m² along b, 102 at 18° from the normal to the bc plane and 184 at 18° from c, with a harmonic mean of 55.0.", "The mean plasma frequency is 1.15 eV for the majority spin and 1.35 eV for the minority spin, which add in squares. In these sums the two spins have 0.16 and 0.36 states per eV and atom, with root-mean-square velocities of 3.69 and 2.91 × 10⁵ m/s. With one relaxation time, the current's spin polarisation is 16%, in favour of the minority spin.", "The remaining notes are on the crystal's structure and ground state.", "The magnetic order is undecided, since no order with opposed spins was tried. DFT often gives a metal weak moments that the real one lacks, so this one's may not be real."]}, "run_times": {"this_property": ["r²SCAN single point with band energies, 5 runs (10 atoms, 240 k-points, spin-polarised): from 43 s (bands at 148 k-points) to 2.5 min (bands at 320 k-points) on 16 vCPUs, summing to 7.6 min.", "BoltzTraP2, band interpolation and Boltzmann transport, 3 runs (10 atoms): from 3 s (14 bands, 58 irreducible k-points) to 6 s (15 bands, 396 irreducible k-points) on 4 vCPUs (Intel Xeon), summing to 15 s.", "Together these used 2.1 vCPU-hours."]}}